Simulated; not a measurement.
{"title": "SiCl₂ leaving (*Ge)SiCl₃, on Si₀.₅Ge₀.₅(100)-(2×1), with one Cl on each dimer atom (after 2 HCl), at site 4", "sort": "elimination of a divalent product", "process": "chemical etching, by neutral molecules or atoms in a vacuum, with no ions, light or solvent", "equation": "(*Ge)SiCl₃ → *GeCl + SiCl₂(g)", "notation": "A star marks an atom that is bound to the rest of the solid, a dot a dangling bond, and (g) one molecule or atom in the gas.", "surface": "Si₀.₅Ge₀.₅(100)-(2×1), with one Cl on each dimer atom. The surface had already been through (*Ge)₂(*GeCl)SiCl + HCl(g) → (*Ge)₂SiCl₂ + *GeHCl. Then came (*Ge)₂SiCl₂ + HCl(g) → (*Ge)SiCl₃ + *GeH. Each earlier step gave the lowest such product that a search found, whatever its barrier.", "series": [{"series": "A surface atom hands back one end group and leaves with two (the atom's end groups: Cl₃; the atom's bonds to the solid: 1; the earlier steps: 2 × HCl; the group that moves: Cl)", "what_changes": "the surface and its site", "here": "Si₀.₅Ge₀.₅(100)-(2×1), with one Cl on each dimer atom; site 4; (*Ge)SiCl₃"}], "method": {"slab": "The slab was cut from the bulk crystal, with 7 atomic layers and an H-capped back. The lowest 2 layers and their H are held. For this record DFT relaxed all but the 32 held atoms of the slab's 84 (Ge₂₈Si₂₈H₁₈Cl₁₀), in a periodic cell of 11.07 by 11.07 Å at 90° (1.22 nm²) that is 27.5 Å high. The cell's sides and the held atoms' places were set beforehand, with our DFT code, another plane-wave PAW code.", "dft": "Plane-wave PAW DFT in VASP 6.6.1, with a cutoff of 500 eV, a 2×2 mesh of k-points shifted from Γ by 0.5 and 0.5 of a step, Gaussian smearing of 0.01 eV and a dipole correction. Each gas is one molecule in a box, at the same cutoff. The PAW datasets are VASP's Cl_h, Ge_GW, Ge_d, H_GW and Si, whose projectors are applied in real space on slabs. Of an element's two, the one with the d shell as valence is for its atoms in the bonds that the search named, those that leave, those bound to N, O or F before the step, and a gas's. Structures were converged on r²SCAN+rVV10's own forces, to 0.03 eV/Å unless a doubt says otherwise, by our optimiser, in which a learned potential only chooses the next point. Each energy is then a single point from a fresh start, with its total moment held at a whole number. Where a closed shell on a slab had orbitals that polarise easily, or a narrow gap, a start with opposed moments was tried too, and a triplet if that won, if the gap was narrow or, in r²SCAN+rVV10, if one atom had filled and empty levels close together. A molecule with a small gap was tried at other total moments. Other methods began from r²SCAN+rVV10's moments, and on a slab kept an open shell's total. The lowest state is given, and that search can miss a lower one. The values in HSE06-D3(BJ), rev-vdW-DF2 and RPBE are such single points on r²SCAN+rVV10's structures, and not those methods' own minima or saddles. RPBE has no dispersion term, so can put a state that dispersion binds, as it does a large adsorbed molecule, far too high. Short launches in RPBE start each run, seed its spins, and print the charges of r²SCAN+rVV10's orbitals, which they then hold still. Their energies and forces, of which VASP can warn, aren't used. HSE06's exact exchange is on VASP's coarser grid (PRECFOCK = Fast), which by an estimate puts about 1% of such cases off by 0.02 to 0.05 eV, or over 10% of a small value.", "search": "Paths were searched with the potential PET-MAD (PET-MAD-S 1.6, learned from r²SCAN without spin), with D3(BJ) added. From 3 choices of reacting atoms it relaxed 109 poses with the bonds half made, tried to climb from 15 of them to saddles, and drove the bonds from 10 other starts, and found 4 paths, repeats included. 5 of the lowest paths were then tried in DFT. The record gives the lowest, preferring those without side reactions. Each saddle has a negative curvature in DFT, and was followed down on both sides. A lower path, or another reaction altogether, may exist. Beside those counts, a second search from 33 new starts, with another learned potential, offered DFT two further paths. The path that is given came from it. The lowest product was also sought by a second search, from new starts.", "clusters": "A value “on a cluster” is the slab's in HSE06-D3(BJ), plus the named method's less HSE06-D3(BJ)'s on H9Cl3Ge4Si, which is cut from each structure around the reacting atoms, with H on its 9 cut bonds. A gas is its own cluster. Those runs are PySCF's, all-electron and scalar-relativistic (X2C), with density fitting and no counterpoise correction. The functionals are in x2c-TZVPPall with added diffuse functions, and the VV10 and rVV10 terms are evaluated on densities that were converged without them. Whatever the cluster leaves out, such as most of a molecule's binding by dispersion, stays the hybrid's. As a test of the cut, the change from r²SCAN+rVV10 to HSE06-D3(BJ) in the barrier differs by 0.07 eV between cluster and slab, or 3% of that value. In six steps of deposition, ωB97M-V's values on a cluster lay a mean 0.07 eV (6%) from its values on the whole slab in our DFT code, mostly binding more, and 0.19 eV (25%) for one adsorption.", "zero_point_terms": "They are harmonic, from the vibrations of 8 atoms at and around the reacting bonds, with all the others held. DFT's are from central differences of 0.03 Å, which soften the turning of an X–H, so that a free H₂'s or HF's reads up to about 200i cm⁻¹. "}, "known_errors": ["Against seven measured activation energies of eliminations from silanes, halodisilanes and germanes in the gas, r²SCAN+rVV10 with zero-point terms was off by 0.18 eV on average (8%), and missed our mark on the changes between like reactions (0.28 eV off, or about 100% of their mean size). On those molecules ωB97M-V (7%) and CCSD(T) (5%) met our marks. Taking SiF₂, SiCl₂, GeCl₂ or GeBr₂ out of a whole dimer on a perfect (100) terrace needed about twice the energy that their measured desorption temperatures imply (2.1 eV or 93% more, for an assumed prefactor of 10¹⁴ per second), which missed our mark, so a real face probably loses them by another route. These checks, and any counts of repeated searches, are from calculations in our DFT code, another code. The quickest 26 of 28 steps that were searched afresh in both codes had the same sort of outcome, though in one a search found only a part of the path. Their r²SCAN+rVV10 barriers and other energies differed by a mean 0.018 eV (under 2%), and by at most 0.05 eV but for two reaction energies (0.13 and 0.28 eV), whose searches probably found different products. The other 2 weren't compared.", "In a random 44 steps with a whole barrier, a harder search from another seed moved that by a mean 0.04 eV (3%), and lowered no highest saddle by over 0.05 eV, but in two it found only a barrier 0.3 or 0.5 eV (5 or 48%) higher. Of eight with a partial or stray path, it lowered one by 1.05 eV (75% of those barriers' mean). Of 11 with no barrier, it gave a saddle in one. ", "Energies are electronic ones, extrapolated to no smearing, with no zero-point, thermal or entropy terms and no spin–orbit coupling. They hold for this slab and coverage, and the slab's size wasn't varied for this case.", "A surface that earlier steps prepared may not be in its lowest form. ", "The earlier steps leave the group in a pit, where its neighbours' new atoms can press on it, and its leaving relieves that strain. "], "doubts": ["The alloy is one random arrangement, with each layer half Ge and every dimer Si–Ge, whereas Ge gathers at a real face.", "Some of these results are doubtful; see the notes after them."], "reacting_bonds": {"mechanism_searched": "The reacting Si atom hands Cl to the Ge atom below it, and leaves.", "site_and_mechanism": "directly", "bonds_to_form": ["Ge46–Cl77"], "bonds_to_break": ["Si53–Cl77", "Si53–Ge46"]}, "outcome": "One saddle was found on the path.", "values": [{"quantity": "barrier", "definition": "The energy of the saddle less that of the surface before the step.", "eV": {"r²SCAN+rVV10": 1.96, "HSE06-D3(BJ)": 2.01, "rev-vdW-DF2": 1.63, "RPBE": 1.43, "ωB97M-V on a cluster": 2.02}, "agreement": "The slab's 3 methods with dispersion span 0.38 eV, or 19% of r²SCAN+rVV10's value.", "zero_point_term_to_add_eV": {"r²SCAN+rVV10": -0.05}}, {"quantity": "reverse barrier", "definition": "The energy of the saddle less that of the path's end.", "eV": {"r²SCAN+rVV10": 0.47, "HSE06-D3(BJ)": 0.54, "rev-vdW-DF2": 0.39, "RPBE": 0.71, "ωB97M-V on a cluster": 0.73}, "agreement": "The slab's 3 methods with dispersion span 0.15 eV, or 32% of r²SCAN+rVV10's value.", "zero_point_term_to_add_eV": {"r²SCAN+rVV10": 0.0}}, {"quantity": "reaction energy", "definition": "The energy of the products apart less that of the surface before the step. It's negative where the step releases energy. The surface after was relaxed from this path's end, and may not be in its lowest form.", "eV": {"r²SCAN+rVV10": 1.9, "HSE06-D3(BJ)": 2.02, "rev-vdW-DF2": 1.64, "RPBE": 0.39, "ωB97M-V on a cluster": 1.76}, "agreement": "The slab's 3 methods with dispersion agree on the sign, and span 0.38 eV, or 20% of r²SCAN+rVV10's value. RPBE, without dispersion, has the same sign as r²SCAN+rVV10.", "zero_point_term_to_add_eV": {"r²SCAN+rVV10": -0.07}}, {"quantity": "reaction energy before anything leaves", "definition": "The energy of the path's end less that of the surface before the step.", "eV": {"r²SCAN+rVV10": 1.49, "HSE06-D3(BJ)": 1.48, "rev-vdW-DF2": 1.24, "RPBE": 0.71, "ωB97M-V on a cluster": 1.28}, "agreement": "The slab's 3 methods with dispersion agree on the sign, and span 0.25 eV, or 17% of r²SCAN+rVV10's value. RPBE, without dispersion, has the same sign as r²SCAN+rVV10.", "zero_point_term_to_add_eV": {"r²SCAN+rVV10": -0.05}}, {"quantity": "desorption energy of what leaves", "definition": "The energy of the products apart less that of the path's end. It includes the surface's relaxation afterwards, and no barrier to it was searched for.", "eV": {"r²SCAN+rVV10": 0.41, "HSE06-D3(BJ)": 0.54, "rev-vdW-DF2": 0.4, "RPBE": -0.32, "ωB97M-V on a cluster": 0.48}, "agreement": "The slab's 3 methods with dispersion agree on the sign, and span 0.14 eV, or 34% of r²SCAN+rVV10's value. RPBE, without dispersion, has the opposite sign to r²SCAN+rVV10.", "zero_point_term_to_add_eV": {"r²SCAN+rVV10": -0.02}}], "rate_constants": {"about": "log₁₀ of rates in s⁻¹ over one saddle at one site, by harmonic transition-state theory. Each takes its method's energies, and r²SCAN+rVV10's quantum vibrations of the atoms that the zero-point terms cover, with those under 50 cm⁻¹ raised to that. The spread is that of the methods with dispersion. It isn't the whole error, since tunnelling, other paths, anharmonic motion and the other atoms' entropy are left out. None is given where a barrier is too low for the theory, or from a molecule that the method binds by under 3kT. They haven't been checked against measurements, and aren't rates of growth or etching.", "tables": [{"of": "From the surface before the step over the saddle.", "rates": [{"celsius": 25, "log10_per_second": {"r²SCAN+rVV10": -19.2, "HSE06-D3(BJ)": -20.1, "rev-vdW-DF2": -13.5, "RPBE": -10.1, "ωB97M-V on a cluster": -20.1}, "spread_in_decades": 6.6}, {"celsius": 250, "log10_per_second": {"r²SCAN+rVV10": -5.1, "HSE06-D3(BJ)": -5.5, "rev-vdW-DF2": -1.8, "RPBE": 0.1, "ωB97M-V on a cluster": -5.6}, "spread_in_decades": 3.8}, {"celsius": 600, "log10_per_second": {"r²SCAN+rVV10": 2.5, "HSE06-D3(BJ)": 2.2, "rev-vdW-DF2": 4.4, "RPBE": 5.6, "ωB97M-V on a cluster": 2.2}, "spread_in_decades": 2.2}]}, {"of": "Backwards from the path's end over the saddle.", "rates": [{"celsius": 25, "log10_per_second": {"r²SCAN+rVV10": 3.8, "HSE06-D3(BJ)": 2.8, "rev-vdW-DF2": 5.2, "RPBE": null, "ωB97M-V on a cluster": -0.6}, "spread_in_decades": 5.8}, {"celsius": 250, "log10_per_second": {"r²SCAN+rVV10": 7.3, "HSE06-D3(BJ)": 6.6, "rev-vdW-DF2": 8.0, "RPBE": null, "ωB97M-V on a cluster": 4.7}, "spread_in_decades": 3.3}, {"celsius": 600, "log10_per_second": {"r²SCAN+rVV10": 9.1, "HSE06-D3(BJ)": 8.7, "rev-vdW-DF2": 9.5, "RPBE": null, "ωB97M-V on a cluster": 7.6}, "spread_in_decades": 1.9}]}]}, "notes": ["A separate search over sites and conformers found no product of this equation alone that lies more than 0.05 eV below this path's."], "states": {"about": "All of these are r²SCAN+rVV10's, unless a key names another method. An atom's number is its place in the cell, and a bonded neighbour is any atom within about 1.3 times the sum of the covalent radii, which at a saddle can be a mere contact. Energies count from the surface before the step, with any arriving gas far away. An imaginary wavenumber is from DFT's curvature along a direction that the optimiser's model gave, so its size is roughly a lower limit. A slab's gap and edges are those of the whole thin slab at its k-points, surface states and underside included, so they aren't the material's own. Those points omit Γ, so they can overstate even the slab's gap, and serve only to compare states. Where a molecule has no bound empty level, its LUMO is a state of its box. The dipole is the whole cell's, and is positive where its positive end is on top. Bader's charges are left out where their basins were doubtful, and on a slab with covalent bonds between like atoms, where their signs can mislead. Hirshfeld's are on another scale, and are usually several times smaller. ", "in_order": [{"state": "the surface before the step", "is": "a minimum", "energy_eV": 0.0, "lengths_Å": {"Ge46–Cl77": 3.95, "Si53–Cl77": 2.03, "Si53–Ge46": 2.43}, "bonded_neighbours_Å": {"Ge46": "Si53 2.43, Ge33 2.48, Ge54 2.48, Ge38 2.50", "Si53": "Cl77 2.03, Cl81 2.03, Cl83 2.04, Ge46 2.43", "Cl77": "Si53 2.03"}, "hirshfeld_charges_e": {"Ge46": 0.01, "Si53": 0.26, "Cl77": -0.05}, "gap_eV": {"r²SCAN+rVV10": 1.6, "HSE06-D3(BJ)": 2.01}, "band_edges_from_the_vacuum_eV": {"r²SCAN+rVV10": {"highest_filled": -6.27, "lowest_empty": -4.67}, "HSE06-D3(BJ)": {"highest_filled": -6.57, "lowest_empty": -4.56}}, "dipole_e_Å": -0.85}, {"state": "the path's start", "is": "a minimum", "energy_eV": 0.0, "lengths_Å": {"Ge46–Cl77": 3.4, "Si53–Cl77": 2.03, "Si53–Ge46": 2.43}}, {"state": "the saddle", "is": "a saddle", "energy_eV": 1.96, "lengths_Å": {"Ge46–Cl77": 2.6, "Si53–Cl77": 2.29, "Si53–Ge46": 3.18}, "angles_deg": {"Si53–Cl77–Ge46": 81, "Si53–Ge46–Cl77": 45}, "bonded_neighbours_Å": {"Ge46": "Ge54 2.43, Ge33 2.48, Ge38 2.52, Cl77 2.60", "Si53": "Cl81 2.07, Cl83 2.10, Cl77 2.29", "Cl77": "Si53 2.29, Ge46 2.60"}, "hirshfeld_charges_e": {"Ge46": 0.11, "Si53": 0.18, "Cl77": -0.06}, "gap_eV": {"r²SCAN+rVV10": 0.81, "HSE06-D3(BJ)": 1.21}, "dipole_e_Å": -1.1}, {"state": "the path's end", "is": "a minimum", "energy_eV": 1.49, "lengths_Å": {"Ge46–Cl77": 2.23, "Si53–Cl77": 3.06, "Si53–Ge46": 4.47}, "bonded_neighbours_Å": {"Ge46": "Cl77 2.23, Ge54 2.44, Ge33 2.44, Ge38 2.50", "Si53": "Cl81 2.08, Cl83 2.10", "Cl77": "Ge46 2.23"}, "hirshfeld_charges_e": {"Ge46": 0.11, "Si53": 0.21, "Cl77": -0.06}, "gap_eV": {"r²SCAN+rVV10": 1.64, "HSE06-D3(BJ)": 2.06}, "dipole_e_Å": -1.05}, {"state": "the surface after the step", "is": "a minimum", "lengths_Å": {"Ge46–Cl77": 2.2}, "bonded_neighbours_Å": {"Ge46": "Cl77 2.20, Ge33 2.44, Ge54 2.44, Ge38 2.49", "Cl77": "Ge46 2.20"}, "hirshfeld_charges_e": {"Ge46": 0.11, "Cl77": -0.09}, "gap_eV": {"r²SCAN+rVV10": 1.64, "HSE06-D3(BJ)": 2.06}, "band_edges_from_the_vacuum_eV": {"r²SCAN+rVV10": {"highest_filled": -6.39, "lowest_empty": -4.74}, "HSE06-D3(BJ)": {"highest_filled": -6.69, "lowest_empty": -4.63}}, "dipole_e_Å": -0.91}, {"state": "the leaving gas", "is": "a molecule of SiCl₂", "bonded_neighbours_Å": {"Si53": "Cl83 2.08, Cl81 2.08"}, "hirshfeld_charges_e": {"Si53": 0.26}, "homo_lumo_gap_eV": {"r²SCAN+rVV10": 3.3, "HSE06-D3(BJ)": 4.11}}]}, "structures": {"about": "Positions in Å of the reacting groups and the atoms that hold them, with the vacuum along +z. The minima and saddles are r²SCAN+rVV10's. The slab is periodic in its plane, so two bonded atoms may be printed a cell apart.", "the path's start": "Ge33 2.74 5.51 12.69; Ge38 -0.02 8.24 12.53; Ge46 1.38 6.97 14.17; Si53 0.99 6.03 16.37; Ge54 2.33 9.06 15.13; Cl77 2.92 5.75 16.95; Cl81 0.11 7.39 17.62; Cl83 0.06 4.25 16.70", "the saddle": "Ge33 2.75 5.48 12.62; Ge38 -0.05 8.26 12.52; Ge46 1.48 7.02 14.10; Si53 0.39 6.77 17.08; Ge54 2.35 9.04 15.13; Cl77 1.89 5.37 16.06; Cl81 1.16 6.83 19.01; Cl83 -1.15 5.38 17.39", "the path's end": "Ge33 2.79 5.50 12.54; Ge38 -0.06 8.23 12.51; Ge46 1.56 7.03 13.99; Si53 -0.07 7.19 18.15; Ge54 2.35 9.04 15.13; Cl77 1.26 5.76 15.80; Cl81 1.34 6.37 19.44; Cl83 -1.58 5.75 18.29"}, "notes_on_the_results": {"doubts": ["The layer is crowded, with a Cl of the reacting atom 3.15 Å from another atom's, and the energies include that strain or its relief."]}, "run_times": ["search for the lowest product with the learned potential PET-MAD and D3(BJ), 3 runs (82 to 84 atoms): 134 to 220 s each on 16 vCPUs (AMD EPYC, Intel Xeon).", "relaxations with the learned potential PET-MAD and D3(BJ) (84 atoms): 198 s on 8 vCPUs (AMD EPYC).", "search for the step's paths with the learned potential PET-MAD and D3(BJ) (84 atoms): 1,708 s on 16 vCPUs (AMD EPYC).", "starts for a second search with the learned potential PET-MAD and D3(BJ) (84 atoms): 305 s on 8 vCPUs (AMD EPYC).", "searches for saddles and their ends with a learned potential, and not DFT (84 atoms): 33 s on one shared H100.", "single points on a second search's paths with the learned potential PET-MAD and D3(BJ) (84 atoms): 44 s on 4 vCPUs (AMD EPYC).", "first guesses at the step's saddles with the learned potential PET-MAD and D3(BJ) (84 atoms): 417 s on 16 vCPUs (AMD EPYC).", "relaxations with a learned potential, and not DFT (81 atoms): 11 s on one shared H100.", "checks of the proposed structures with the learned potential PET-MAD and D3(BJ) (84 atoms): 29 s on 8 vCPUs (AMD EPYC).", "single points of a molecule or a capped cluster in HSE06-D3(BJ), ωB97M-V, r²SCAN+rVV10, in a triple-zeta basis, in PySCF, 3 runs (17 atoms): 120 to 163 s each on 16 vCPUs (AMD EPYC, Intel Xeon).", "single points of a molecule or a capped cluster in HSE06-D3(BJ), ωB97M-V, r²SCAN+rVV10, in a triple-zeta basis, in PySCF, 2 runs (3 to 14 atoms): 24 to 116 s each on 8 vCPUs (AMD EPYC)."]}